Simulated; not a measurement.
{"formula": "Mg4Ga3", "space_group": "P6_3/m", "property": "orbital make-up of the electronic states", "method": {"name": "r²SCAN, with Löwdin's projections of the states", "program": "our DFT code", "known_error": "In our tests on 61 crystals, our DFT code and VASP agreed within 0.05 eV on a centre and 1 point on a share nine times in ten, but another choice of orbitals often changes a share by 10 to 60% of itself, and typically moves a centre by 0.1 eV, or by 0.3 for an early metal's d and 0.7 for a metal's p."}, "notes": ["Our DFT code projects the states on free atoms' orbitals, made orthogonal by Löwdin's method, and our own script averages over energy, so counts and shares are approximate.", "A shell's centre is the mean energy of the middle 80% of its filled states, over all its element's atoms, and its marks are the means around their 10% and 90% points. Its count includes its share of the bonds, so a formally empty shell has one too.", "Energies are from the Fermi level, and states are counted down to −17 eV. A shell may have gaps between its marks, so its centre is a mean and needn't be a level. Weight in a distant band can pull a mark far out, and the centre too.", "Densities of states are of both spins, and are converged to about 5%, except beside narrow peaks and in dips. Those at the Fermi level are averaged over about 0.1 eV, so beside a steep edge they take in its tail.", "The rest of the states lies in shells that aren't named, such as most elements' outer s, or in no orbital, as between the atoms. Most metals' empty p shells aren't projected on, so their neighbours' counts and shares take in part of that weight."], "caution": "The crystal's structure or ground state is in some doubt; see the notes after the results.", "structure": {"cell": {"a": 8.045, "c": 4.849}, "sites": [["Mg", "2c", "1/3", "2/3", 0.25], ["Mg", "6h", 0.0208, 0.2391, 0.25], ["Ga", "6h", 0.4693, 0.3832, 0.25]], "relaxed_in": "r²SCAN", "starting_structure": "a calculated one from the Open Quantum Materials Database"}, "values": {"filled_shells": {"Ga 4s": {"electrons_per_atom": 1.5, "centre_eV": -5.86, "lower_mark_eV": -9.0, "upper_mark_eV": -1.2}, "Ga 4p": {"electrons_per_atom": 2.8, "centre_eV": -3.18, "lower_mark_eV": -7.2, "upper_mark_eV": -0.7}}, "states_at_the_fermi_level_per_eV_per_atom": 0.37, "mean_states_per_eV_per_atom_in_ranges_from_the_fermi_level": {"−1.5 to 0 eV": 0.34, "−0.3 to 0 eV": 0.37, "0 to 0.3 eV": 0.33, "0 to 1.5 eV": 0.38}, "shares_at_the_fermi_level_percent": {"Ga 4p": 50, "Ga 4s": 15, "the rest": 34}, "states_at_the_fermi_level_per_eV_per_atom_of_its_element": {"Ga 4s": 0.13, "Ga 4p": 0.43}}, "ground_state": {"method": "r²SCAN", "program": "our DFT code", "energy_above_hull_meV_per_atom": 99, "magnetic_order": "none"}, "notes_on_the_results": {"notes": ["Within 1.5 eV of the Fermi level the density of states, per eV and atom and averaged over about 0.1 eV, is highest (0.44) at +0.80 eV. Within 1.5 eV of the Fermi level it is lowest (0.28) at −0.70 eV.", "The remaining notes are on the crystal's structure and ground state.", "Another structure of this formula, one from Alexandria in space group P-3, lies 60 meV per atom below the crystal."]}, "run_times": {"this_property": ["Our DFT code, r²SCAN single point with density of states (14 atoms, 200 k-points, 1,400-point k-mesh for the density of states): 34 s on 16 vCPUs (Intel Xeon)."]}}